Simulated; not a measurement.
{"formula": "Ba2Fe6O11", "space_group": "Pnnm", "property": "magnetic ground state among collinear orders", "method": {"name": "r²SCAN+U (U = 2.5 eV on Fe)", "program": "dft", "known_error": "On oxides and halides with a U in our tests, it told rightly whether a magnet has a net moment or is an antiferromagnet in 158 of 184, missed measured ordered moments by 0.3 μB on average, and gave an order to 10 of 11 that really have none. Its competing phases and elements may have used any of our builds. Put on one zero, their energies agreed within 0.13 meV per atom in nine of ten, but about one magnetic run in fifty ended in another state."}, "notes": ["The moments are spins alone, and a site's is that within a sphere whose radius is about 0.4 of its atom's shortest bond.", "A label such as Fe1 counts that element's sites, in the structure's order.", "In our tests on oxides, the gap in r²SCAN with a U missed measured ones by 0.5 eV on average, and was about as often too wide as too narrow."], "caution": "Some of these results are doubtful; see the notes after them.", "structure": {"cell": {"a": 5.193, "b": 23.08, "c": 8.928}, "sites": [["Ba", "4g", -0.0318, 0.1541, 0], ["Ba", "4g", 0.3891, 0.3598, 0], ["Fe", "2a", 0, 0, 0], ["Fe", "2c", 0, 0.5, 0], ["Fe", "4e", 0, 0, 0.3317], ["Fe", "8h", 0.0082, 0.5735, 0.3222], ["Fe", "8h", 0.1145, 0.7142, 0.2062], ["O", "4g", 0.0621, 0.7038, 0], ["O", "4g", 0.3232, 0.9454, 0], ["O", "4g", 0.33, 0.545, 0], ["O", "8h", 0.0115, 0.3463, 0.3202], ["O", "8h", 0.0291, 0.2144, 0.2621], ["O", "8h", 0.1457, 0.0504, 0.1632], ["O", "8h", 0.1797, 0.4513, 0.1579]], "relaxed_in": "r²SCAN+U (U = 2.5 eV on Fe)", "starting_structure": "a measured one from the Crystallography Open Database"}, "values": {"magnetic_order": "antiferromagnetic", "kind_of_order_is_decided_in_this_method": true, "net_moment_μB_per_formula_unit": 0.0, "site_moments_μB": {"Fe1": [3.98, -3.98], "Fe2": [3.99, -3.99], "Fe3": [3.96, -3.96], "Fe4": [3.68, -3.68], "Fe5": [3.66, -3.66], "O2": [0.07, -0.07], "O3": [0.11, -0.11], "O6": [0.14, -0.14, 0.04, -0.04], "O7": [0.14, -0.14, 0.02, -0.02]}, "list_of_orders": [{"order": "the ground state's order (spins opposed in all of the Fe3–Fe3 pairs at 2.99 Å, half of the Fe1–Fe3 pairs at 3.00 Å, all of the Fe5–Fe5 pairs at 3.19 Å, all of the Fe4–Fe4 pairs at 3.21 Å, all of the Fe4–Fe5 pairs at 3.47 Å and all of the Fe5–Fe5 pairs at 3.71 Å)", "energy_meV_per_magnetic_atom": -227}, {"order": "spins opposed in none of the Fe3–Fe3 pairs at 2.99 Å, none of the Fe1–Fe3 pairs at 3.00 Å, all of the Fe5–Fe5 pairs at 3.19 Å, none of the Fe4–Fe4 pairs at 3.21 Å, all of the Fe4–Fe5 pairs at 3.47 Å and none of the Fe5–Fe5 pairs at 3.71 Å", "energy_meV_per_magnetic_atom": -216}, {"order": "spins opposed in none of the Fe3–Fe3 pairs at 2.99 Å, none of the Fe1–Fe3 pairs at 3.00 Å, all of the Fe5–Fe5 pairs at 3.19 Å, none of the Fe4–Fe4 pairs at 3.21 Å, half of the Fe4–Fe5 pairs at 3.47 Å and all of the Fe5–Fe5 pairs at 3.71 Å", "energy_meV_per_magnetic_atom": -214}, {"order": "parallel spins", "energy_meV_per_magnetic_atom": 0}]}, "ground_state": {"method": "r²SCAN+U", "program": "dft", "energy_above_hull_meV_per_atom": 10}, "notes_on_the_results": {"notes": ["By their coarse meshes of k-points, the list's energies can be several meV off.", "The crystal's relaxation moved far from the starting structure.", "Spins are opposed in half of the Fe1–Fe3 pairs at 2.96 Å and in half of the Fe2–Fe3 pairs at 3.00 Å. The pairs that O bridges at over 140° are Fe–O–Fe at 3.68 Å (158°), all opposed.", "This is the lowest state found from 87 collinear starts. The list's distances and energies, per Fe, are from rougher runs with fewer k-points, on the structure relaxed from parallel spins. With the two compared states relaxed and with the full k-points, this state lies 241 meV per Fe below parallel spins. The list leaves out further states, from −212 up.", "By our own fit to the orders' energies, the couplings compete. So a non-collinear order, which this search leaves out, is likely to be lower.", "In its magnetic order, a distortion shifts atoms by up to 0.03 Å, which is averaged out in the structure that is given. Before that averaging, Fe1 has 6 O (2 at 1.99, 2 at 2.04 and 2 at 2.10 Å); Fe2 has 6 O (2 at 2.00, 2 at 2.01 and 2 at 2.05 Å)."]}}